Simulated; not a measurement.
{"formula": "Mg3CdTe4", "space_group": "P-43m", "property": "point defect", "of": {"defect": "Cd vacancy"}, "method": {"name": "r²SCAN+rVV10 supercell at one k-point, searched from several starting structures in PBEsol, corrected for its size, and set against HSE06's band edges, with the energies of the states that are stable or nearly so from a larger supercell of 96 atoms", "program": "VASP 6.6.1, with our DFT code for the band edges and the permittivity, and pydefect 0.10.1 for the correction", "known_error": "This sort of defect wasn't checked systematically, but donors' levels deeper than 0.1 eV were 0.4 eV from measured ones on average, and anion vacancies' 0.6 eV, and localised holes were up to 0.8 eV too deep; formation energies were 0.5 eV off for Schottky and Frenkel pairs, nearly all in halides, and a like calculation of neutral oxygen vacancies was 0.8 eV off; those tests had no larger supercell."}, "notes": ["Charges from +4 to −2 were calculated, in a supercell of 48 atoms whose images lie 11.2 Å apart. There, at one mean-value k-point, away from Γ, VASP relaxed 37 defect structures with PBEsol, and then, with r²SCAN+rVV10, the best at each charge that the defect held. A relaxation stops, often at its first step in the second functional, once it is predicted to gain under 4 meV more in the first or 8 meV in the second, and that gain is counted. One that runs out of steps may have up to 50 meV left. The size correction (after Kumagai and Oba) uses a static permittivity of 7.9.", "The remaining notes are on the crystal's structure and ground state.", "The gap in r²SCAN+rVV10 is typically 20 to 30% too narrow, by our tests.", "With spin–orbit coupling a gap in r²SCAN+rVV10 is usually too narrow, so it needn't be nearer the real one than the gap without."], "caution": "Some of these results are doubtful; see the notes after them.", "structure": {"cell": {"a": 6.458}, "sites": [["Mg", "3c", 0, 0.5, 0.5], ["Cd", "1a", 0, 0, 0], ["Te", "4e", 0.253, 0.253, 0.253]], "relaxed_in": "r²SCAN+rVV10", "starting_structure": "an ordered model of a disordered alloy, made by putting other elements into a structure from the Materials Project or the Crystallography Open Database and relaxing it with the learned potential PET-OMat"}, "values": {"host_band_gap_eV": 2.75, "stable_charges": null, "transition_levels": [{"charges": "0/-1", "above_valence_band_eV": null, "below_conduction_band_eV": null}, {"charges": "-1/-2", "above_valence_band_eV": 1.43, "below_conduction_band_eV": 1.33, "kind": "hole localised at the defect"}], "formation_energy_with_fermi_level_at_valence_band_top_eV": {"+2": 1.42, "0": null, "-1": 2.89, "-2": 4.32}, "formation_energy_with_fermi_level_in_mid_gap_eV": 1.51, "growth_for_these_energies": {"favours_the_defect": "most", "chemical_potentials_from_elements_at_0_K_eV": {"Cd": -0.94}, "in_equilibrium_with": ["solid CdTe from the Materials Project", "solid MgTe from the Materials Project", "solid MgTe₂ from the Materials Project"]}, "opposite_growth": {"chemical_potentials_from_elements_at_0_K_eV": {"Cd": 0.0}, "in_equilibrium_with": ["elemental Cd"], "adds_to_formation_energy_eV": 0.95}, "unpaired_electrons": {"-1": 1, "-2": 0}, "capture_of_a_carrier": {"charge_before": -1, "captures": "electron", "zero_phonon_line_eV": 1.33, "relaxation_energy_eV": 0.29, "mean_phonon_energy_meV": 26, "huang_rhys_factor": 11.5, "classical_barrier_to_nonradiative_capture_eV": 0.91, "emission_peak_if_radiative_eV": 1.04, "emission_width_at_300_K_eV": 0.3}}, "ground_state": {"method": "r²SCAN+rVV10", "program": "our DFT code", "energy_above_hull_meV_per_atom": 2, "magnetic_order": "none"}, "notes_on_the_results": {"notes": ["Aligned by the mean electrostatic potential, HSE06's valence-band top lies 0.26 eV below r²SCAN+rVV10's, and its conduction-band bottom 0.10 eV above r²SCAN+rVV10's, whose gap is 2.40 eV with the supercell's settings. These values leave out spin–orbit coupling, which narrows the ground state's gap by 0.26 eV. Unless it is said below, a deep level stays put while those edges move, so its depth changes by that edge's shift.", "With r²SCAN+rVV10, VASP also relaxed the states that are stable or nearly so in a larger supercell, of 96 atoms whose images lie 15.8 Å apart, and corrected them likewise. That changed their energies by −0.06 eV at +3, −0.04 eV at +2, −0.02 eV at −1, +0.03 eV at −1 with the hole trapped, −0.10 eV at −1 with the hole trapped in another way and −0.04 eV at −2. The results include those changes, while the structures, the relaxation that follows a capture and any other state's energy are the first cell's. Counting from the valence-band top, the first cell alone gave (+2/−1) unsettled at 0.49 eV; (−1/−2) at 1.44 eV.", "The level (0/−1) isn't given: a further hole may well be held like the one before it, but this method can't show how deeply. At the level (−1/−2) the hole is localised on a single Te (one with 3 Mg neighbours). Its energy is taken from the orbital that it empties, in the distorted cell with that orbital filled, since r²SCAN would spread it out, and moves with the valence-band top from r²SCAN to HSE06.", "At a charge of −2, its 4 nearest Te (at first 2.83 Å away) move about 0.25 Å inwards. At a charge of +2, one Te atom nearby moves 3.5 Å, into the empty site, and then has 3 Te at 2.95 Å. At a charge of −1 the defect has the localised hole. 68% of its orbital is on one Te, with 8% on another Te, 4.3 Å away. The first Te's 3 bonds to Mg, of 2.73 Å, lengthen by 0.10 Å. The Te moves 0.26 Å relative to those neighbours.", "These energies put the crystal 2 meV per atom above its competing phases of other formulas, which is within the functional's error, so it is taken as level with them, which narrows the chemical potentials' range or fixes them.", "At a charge of −1 the defect can capture an electron from the conduction-band bottom, which frees 1.33 eV. The atoms then move, by 4.7 amu^½ Å in mass-weighted distance, and give 0.29 eV to phonons, so the emission peaks at 1.04 eV. Of that relaxation, 0.07 eV is the correction for the cell's size, mostly for the ions' polarisation beyond it. The motion and its forces are only those within the cell. By the forces that set off that motion, the phonons' mean energy is 26 meV, and so the Huang–Rhys factor is 11. That makes the band 0.20 eV wide at half its height in the cold, and 0.30 eV at 300 K. The two states' parabolas cross 0.91 eV up, which is the classical barrier to capture without light. Any error in HSE06's gap passes into these energies. Stiff modes rule the phonons' mean energy, so the Huang–Rhys factor is a lower bound. In our tests in GaN, this method's emission peaks were 0.15 to 0.9 eV too low.", "At a charge of 0 at least one starting structure didn't settle, or rearranged the whole cell, and is left out. At a charge of 0 or above, the vacancy's holes can bond the anions around it in many ways. So further starting structures brought those anions together, or moved one towards the empty site. The most promising new structures, if any, were also relaxed in r²SCAN+rVV10, and count where it finds them clearly lower. A still lower one isn't ruled out.", "These further numbers aren't settled. A state at a charge of 0 isn't counted, since this method can't put a further, loosely held hole on the same footing as the trapped first one. If it is counted, then by r²SCAN+rVV10's own states, at +4, +3, +2, +1, 0, −1 and −2, without the trapped one, (+2/0) lies 0.56 eV above the valence-band top, and (0/−1) lies 0.66 eV above the valence-band top.", "Whether a charge more positive than 0 is stable isn't known, since that turns on an energy that this method can't give.", "These numbers aren't settled, and are only for information. The charges that came out stable are +2, −1 and −2. With the Fermi level at the valence-band top, the formation energy came out at 2.23 eV at a charge of +4, 1.51 eV at +3 and 2.66 eV or less at 0. A bound isn't a run's energy, but that of the next charge with a weakly bound carrier added. Counted from the valence-band top, the runs put the level (+2/−1) at 0.49 eV.", "With the Fermi level less than 0.60 eV below the conduction-band bottom its energy is below zero, so it would form until it had pushed the Fermi level back.", "At a charge of +2 it has in effect become Te on Cd's site beside a vacancy of Te. No barrier to that change was calculated, so a plain vacancy may persist, with other levels. Only the nearest neighbours are listed, so longer bonds may be left out. HSE06 often makes so wide a gap too narrow, by a few tenths of an eV or, in the widest, by over 2 eV, so levels may lie further from one edge or both than is given, and one just inside the true gap may be missed. The edges' error also passes into the formation energies of charged states, and of those with a shallow or localised carrier."]}, "run_times": {"this_property": ["Our DFT code, r²SCAN single point, 2 runs (8 atoms): 12 s (32 k-points) and 12 s (128 k-points) on 4 vCPUs (Intel Xeon).", "Our DFT code, r²SCAN single point with band energies, 3 runs (8 atoms): from 7 s (5×5×5 k-mesh, bands at 4 k-points) to 13 s (32 k-points, bands at 19 k-points) on 4 vCPUs (Intel Xeon), summing to 28 s.", "Our DFT code, HSE06 single point (8 atoms, 32 k-points): 16 s on 16 vCPUs (AMD EPYC).", "Our DFT code, r²SCAN DFPT Γ-point phonons, permittivity and Born charges with their ground state (8 atoms, 54 k-points, further k-points of its own for the field's response): 99 s on 4 vCPUs (Intel Xeon 6975P-C).", "pydefect, finite-size charge corrections, 50 runs: 2 to 4 s each on 4 vCPUs, summing to 2.1 min.", "Its runs, timed or not, include those on the perfect crystal, and any on an element, but not those behind its hull of competing phases."]}}